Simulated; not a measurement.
{"formula": "Ga2TeS2", "space_group": "Cc", "property": "orbital make-up of the electronic states", "method": {"name": "r²SCAN+rVV10, with Löwdin's projections of the states", "program": "our DFT code", "known_error": "In our tests on 61 crystals, our DFT code and VASP agreed within 0.05 eV on a centre and 1 point on a share nine times in ten, but another choice of orbitals often changes a share by 10 to 60% of itself, and typically moves a centre by 0.1 eV, or by 0.3 for an early metal's d and 0.7 for a metal's p."}, "notes": ["Our DFT code projects the states on free atoms' orbitals, made orthogonal by Löwdin's method, and our own script averages over energy, so counts and shares are approximate.", "A shell's centre is the mean energy of the middle 80% of its filled states, over all its element's atoms, and its marks are the means around their 10% and 90% points. Its count includes its share of the bonds, so a formally empty shell has one too.", "Energies are from the valence-band top, and states are counted down to −17 eV. A shell may have gaps between its marks, so its centre is a mean and needn't be a level. Weight in a distant band can pull a mark far out, and the centre too.", "The shares of the highest filled and the lowest empty state are means over any states that are degenerate with them. Those within 0.3 eV can differ, since a flatter band nearby can outweigh that state.", "The rest of the states lies in shells that aren't named, such as most elements' outer s, or in no orbital, as between the atoms.", "These states are calculated without spin–orbit coupling, which would split Te 5p.", "The remaining notes are on the crystal's structure and ground state.", "The gap in r²SCAN+rVV10 is typically 20 to 30% too narrow, by our tests."], "caution": "The crystal's structure or ground state is in some doubt; see the notes after the results.", "structure": {"cell": {"a": 11.48, "b": 6.941, "c": 7.448, "beta": 121.27}, "sites": [["Ga", "4a", 0, 0.0511, 0], ["Ga", "4a", 0.1688, 0.3859, 0.5122], ["Te", "4a", 0.0128, 0.4145, 0.1061], ["S", "4a", 0.2002, 0.095, 0.6541], ["S", "4a", 0.3659, 0.4336, 0.1321]], "relaxed_in": "r²SCAN+rVV10", "starting_structure": "a calculated one from the Open Quantum Materials Database"}, "values": {"filled_shells": {"Ga 4s": {"electrons_per_atom": 1.0, "centre_eV": -7.33, "lower_mark_eV": -13.1, "upper_mark_eV": -4.0}, "Ga 4p": {"electrons_per_atom": 1.7, "centre_eV": null, "lower_mark_eV": null, "upper_mark_eV": -1.5}, "Te 5s": {"electrons_per_atom": 1.7, "centre_eV": -10.59, "lower_mark_eV": -11.9, "upper_mark_eV": -5.2}, "Te 5p": {"electrons_per_atom": 4.1, "centre_eV": -2.18, "lower_mark_eV": -5.5, "upper_mark_eV": -0.6}, "S 3p": {"electrons_per_atom": 4.6, "centre_eV": -2.7, "lower_mark_eV": -6.0, "upper_mark_eV": -0.7}}, "shares_within_0.3_eV_of_the_valence_band_top_percent": {"S 3p": 65, "Te 5p": 30, "Ga 4p": 3, "the rest": 2}, "shares_within_0.3_eV_of_the_conduction_band_bottom_percent": {"Ga 4s": 36, "S 3p": 18, "Ga 4p": 17, "Te 5p": 12, "Te 5s": 2, "the rest": 15}, "shares_of_the_highest_filled_state_percent": {"S 3p": 62, "Te 5p": 33, "Ga 4p": 2, "Ga 4s": 1, "the rest": 2}, "shares_of_the_lowest_empty_state_percent": {"Ga 4s": 46, "S 3p": 17, "Te 5p": 11, "Ga 4p": 6, "Te 5s": 5, "the rest": 14}}, "ground_state": {"method": "r²SCAN+rVV10", "program": "our DFT code", "energy_above_hull_meV_per_atom": 53, "magnetic_order": "none"}, "notes_on_the_results": {"notes": ["Part of Ga 4p lies far down, among the s bands, which pull its lower mark down to −12.7 eV, and can pull its centre too, which comes out at −5.47 eV, so neither is given as a value.", "The remaining notes are on the crystal's structure and ground state.", "The crystal lies 53 meV per atom above another structure of this formula, one from the Materials Project in space group I4_1md."]}, "run_times": {"this_property": ["Our DFT code, r²SCAN+rVV10 single point with density of states (10 atoms, 100 k-points, 900-point k-mesh for the density of states): 37 s on 16 vCPUs (AMD EPYC)."]}}